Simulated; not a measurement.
{"formula": "AgAlS2", "space_group": "I-42d", "property": "relaxed structure and ground state", "method": {"name": "optB88-vdW", "program": "VASP 6.6.1", "in_general": "The crystal is relaxed with density functional theory in VASP, a plane-wave PAW code, using optB88-vdW, a nonlocal van der Waals functional, with spin. DFT starts from a learned potential's guess (PET-MAD or PET-OMat) where that lies near the starting structure, and from the starting structure too where the guess goes far. A few collinear magnetic orders are tried wherever a moment survives, and the relaxation keeps the starting symmetry unless such an order lowers it. All this is at 0 K, for perfectly ordered crystals, without zero-point energy, spin–orbit coupling or a Hubbard U. VASP gives the energies, forces and stresses, and our own optimiser moves the atoms and the cell, with the stress corrected for the finite cutoff."}, "structure": {"cell": {"a": 5.749, "c": 10.407}, "sites": [["Ag", "4a", 0, 0, 0], ["Al", "4b", 0, 0, 0.5], ["S", "8d", 0.2945, 0.25, 0.125]], "relaxed_in": "optB88-vdW", "starting_structure": "a measured one from the Crystallography Open Database", "before_relaxation": {"space_group": "I-42d", "cell": {"a": 5.695, "c": 10.26}, "sites": [["Ag", "4a", 0, 0, 0], ["Al", "4b", 0, 0, 0.5], ["S", "8d", 0.3, 0.25, 0.125]]}}, "values": {"volume_Å3_per_atom": 21.5, "density_g_per_cm3": 3.84, "formation_energy_eV_per_atom": -0.869, "band_gap_eV": 1.89, "least_direct_gap_eV": 1.89, "magnetic_order": "none"}, "measured": ["Measured at an unlisted temperature: a = 5.695 Å and c = 10.260 Å (Hahn et al., Zeitschrift für anorganische und allgemeine Chemie, 1953; COD 1509153). The relaxed volume is 3.4% larger. In the measured cell, the relaxed fractional coordinates put every atom within 0.04 Å of its measured place."], "notes_on_the_results": {"notes": ["Relaxed AgAlS₂: space group I-42d, 8 atoms in the primitive cell, 21.50 Å³ per atom, 3.84 g/cm³", "Neighbours: Ag has 4 S at 2.57 Å [AgS₄ tetrahedron, angles 105 to 119°]. Al has 4 S at 2.27 Å [AlS₄ tetrahedron]. S has 2 Al at 2.27 Å (117° apart) and 2 Ag at 2.57 Å. The shortest Ag–Ag distance is 3.88 Å, Ag–Al 3.88 Å and Al–Al 3.88 Å.", "Formation energy: −0.869 eV per atom, from fcc Ag (space group Fm-3m), fcc Al (space group Fm-3m) and orthorhombic S₈ (space group Fddd).", "Magnetism: no moments survive from a start with parallel spins.", "Band gap (optB88-vdW): 1.89 eV, direct, at Γ."]}, "run_times": {"this_calculation": ["VASP, optB88-vdW single point, 2 runs (8 atoms): 34 s (32 k-points, spin-polarised, light settings) and 40 s (147 k-points) on 16 vCPUs.", "The learned potential PET-OMat, finite-difference Hessian to precondition DFT's relaxation (8 atoms): 11 s on 4 vCPUs (AMD EPYC).", "VASP, optB88-vdW relaxation (8 atoms, 32 k-points, 3 steps): 59 s on 16 vCPUs (Intel Xeon).", "VASP, optB88-vdW single point with band energies (8 atoms, 75 k-points, bands at 69 k-points): 78 s on 16 vCPUs (AMD EPYC).", "Together these used 57 vCPU-minutes."]}}